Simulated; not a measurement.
{"material": "Ga(010) on C(0001) (graphite structure)", "family": "metal films on covalent crystals", "design": {"metal": "Ga(010)", "substrate": "graphite(0001)"}, "interface": "Ga(010) on C(0001) (graphite structure)", "metal_structure": "α-gallium", "model": "A clean film on a clean face, at 0 K. It is strained to a common cell with at least six of its atoms to a layer, and never to a smaller one or a multiple of that, even where the two lattices match, so it usually meets the face at many different sites. The work of adhesion is the work to part them, or twice the metal's surface energy if that is less. The contact angle follows from it by the Young–Dupré equation.", "method": "r²SCAN+rVV10 with PAW at 450 eV, in the DFT code. The learned potential PET-MAD searched for the face's reconstruction and the film's placing, and DFT relaxed the lowest that it found, with the ceramic's lower half held and the film's outer layers rigid. There is no dipole correction. The ceramic's surface energy is for a slab 50 Å thick, with four times the layers of the one under the film and all its atoms free, by r²SCAN+rVV10, with its own PAW datasets and a smooth cutoff centred on 450 eV, with a dipole correction and 0.05 eV of smearing. A slab half as thick gives the same within 1%. Each material's crystal, the ceramic's surface energy, the metal's and an insulator's band edges were calculated once beforehand, and aren't among this design's timed runs. The crystals and edges are from the DFT code, and a surface energy whose method isn't given above is from the DFT code.", "check_against_measurements": {"summary": "This method failed its check. The work of adhesion was compared with published wetting, mostly read at second hand. Nearly all is of liquid drops, whose works were divided by 0.78, the median ratio of the liquids' measured tensions to the calculated surface energies. On 27 pairs, changes were 0.65 J/m² off, where 0.45 was allowed and predicting none gives 0.61, and the values were 0.7 J/m² too high on average, perhaps because the measured faces were oxidised. Changes of metal on one crystal were 0.44 off, against 0.70, and changes of crystal 0.92, against 0.36. The angle was not scored, and the height and the barrier are unchecked. Only six of the listed crystals were compared, and no film of Sb, Bi or a compound.", "properties": {}}, "known_limit": "The work to part is the strained film's, while the metal's surface energy is the unstrained one. The contact angle, the cap on the work of adhesion and any interface energy therefore mix the two, and may be biased where the strain changes the film's area by over 5%, as it does in this cell. The size of that bias wasn't calculated.", "caution": "Some of these results are doubtful; see the notes after them.", "work_of_adhesion_J_per_m2": 0.33, "work_to_part_J_per_m2": 0.33, "work_to_part_before_sides_relax_J_per_m2": 0.33, "work_to_part_by_PET_MAD_J_per_m2": 0.03, "given_back_as_sides_relax_J_per_m2": {"film": 0.0, "ceramic": 0.0}, "contact_angle_degrees": 139, "metal_surface_energy_J_per_m2": 1.32, "ceramic_surface_energy_mean_of_both_faces_J_per_m2": 0.22, "first_layer_above_highest_ceramic_atom_angstrom": 3.61, "first_layer_to_nearest_ceramic_atom": {"Ga–C": {"least_angstrom": 3.58, "mean_angstrom": 3.67, "film_atoms": 8, "film_atoms_near_the_least": 8, "near_means_within_angstrom": 0.35}}, "in_the_top_angstrom_of_a_cell_of_the_bare_face": "2 C", "area_angstrom2": 73.1, "film_principal_strains": [-0.0433, -0.0467], "angle_as_laid_between_film_shortest_in_plane_bond_and_face_shortest_repeat_degrees": 3.7, "k_mesh": [6, 2, 1], "crystals": ["Ga is indexed in Cmce, with a = 4.461 Å, b = 7.564 Å, c = 4.491 Å, as DFT relaxed it."], "structure_relaxed_by_PET_MAD": {"cell_angstrom": [[0.0, 4.252, 0.0], [-17.186, 0.0, 0.0], [0.0, 0.0, 36.206]], "elements": ["C", "C", "C", "C", "C", "C", "C", "C", "C", "C", "C", "C", "C", "C", "C", "C", "C", "C", "C", "C", "C", "C", "C", "C", "C", "C", "C", "C", "C", "C", "C", "C", "C", "C", "C", "C", "C", "C", "C", "C", "C", "C", "C", "C", "C", "C", "C", "C", "C", "C", "C", "C", "C", "C", "C", "C", "C", "C", "C", "C", "C", "C", "C", "C", "C", "C", "C", "C", "C", "C", "C", "C", "C", "C", "C", "C", "C", "C", "C", "C", "C", "C", "C", "C", "C", "C", "C", "C", "C", "C", "C", "C", "C", "C", "C", "C", "C", "C", "C", "C", "C", "C", "C", "C", "C", "C", "C", "C", "C", "C", "C", "C", "Ga", "Ga", "Ga", "Ga", "Ga", "Ga", "Ga", "Ga", "Ga", "Ga", "Ga", "Ga", "Ga", "Ga", "Ga", "Ga", "Ga", "Ga", "Ga", "Ga", "Ga", "Ga", "Ga", "Ga", "Ga", "Ga", "Ga", "Ga", "Ga", "Ga", "Ga", "Ga", "Ga", "Ga", "Ga", "Ga", "Ga", "Ga", "Ga", "Ga", "Ga", "Ga", "Ga", "Ga", "Ga", "Ga", "Ga", "Ga"], "positions_angstrom": [[-14.767, 4.235, 5.5], [-15.995, 2.109, 5.5], [-12.312, 4.235, 5.5], [-13.54, 2.109, 5.5], [-9.857, 4.235, 5.5], [-11.085, 2.109, 5.5], [-7.402, 4.235, 5.5], [-8.63, 2.109, 5.5], [-4.947, 4.235, 5.5], [-6.174, 2.109, 5.5], [-2.492, 4.235, 5.5], [-3.719, 2.109, 5.5], [-0.037, 4.235, 5.5], [-1.264, 2.109, 5.5], [-13.54, 0.692, 5.5], [-14.767, 2.818, 5.5], [-11.085, 0.692, 5.5], [-12.312, 2.818, 5.5], [-8.63, 0.692, 5.5], [-9.857, 2.818, 5.5], [-6.174, 0.692, 5.5], [-7.402, 2.818, 5.5], [-3.719, 0.692, 5.5], [-4.947, 2.818, 5.5], [-1.264, 0.692, 5.5], [-2.492, 2.818, 5.5], [-15.995, 0.692, 5.5], [-0.037, 2.818, 5.5], [-14.731, 0.0, 9.065], [-15.958, 2.126, 9.065], [-12.276, 0.0, 9.065], [-13.503, 2.126, 9.065], [-9.82, 0.0, 9.065], [-11.048, 2.126, 9.065], [-7.365, 0.0, 9.065], [-8.593, 2.126, 9.065], [-4.91, 0.0, 9.065], [-6.138, 2.126, 9.065], [-2.455, 0.0, 9.065], [-3.683, 2.126, 9.065], [0.0, 0.0, 9.065], [-1.228, 2.126, 9.065], [-14.731, 1.418, 9.065], [-15.958, 3.544, 9.065], [-12.276, 1.418, 9.065], [-13.503, 3.544, 9.065], [-9.82, 1.418, 9.065], [-11.048, 3.544, 9.065], [-7.365, 1.418, 9.065], [-8.593, 3.544, 9.065], [-4.91, 1.418, 9.065], [-6.138, 3.544, 9.065], [-2.455, 1.418, 9.065], [-3.683, 3.544, 9.065], [0.0, 1.418, 9.065], [-1.228, 3.544, 9.065], [-14.715, -0.014, 12.878], [-15.943, 2.112, 12.876], [-12.26, -0.014, 12.878], [-13.488, 2.112, 12.878], [-9.805, -0.014, 12.873], [-11.033, 2.112, 12.876], [-7.35, -0.014, 12.873], [-8.578, 2.112, 12.872], [-4.895, -0.014, 12.872], [-6.122, 2.112, 12.873], [-2.44, -0.014, 12.874], [-3.667, 2.112, 12.873], [0.015, -0.014, 12.876], [-1.212, 2.112, 12.876], [-13.488, 0.695, 12.877], [-14.715, 2.821, 12.879], [-11.033, 0.695, 12.876], [-12.26, 2.821, 12.876], [-8.578, 0.695, 12.874], [-9.805, 2.821, 12.876], [-6.122, 0.695, 12.872], [-7.35, 2.821, 12.872], [-3.667, 0.695, 12.875], [-4.895, 2.821, 12.874], [-1.212, 0.695, 12.874], [-2.44, 2.821, 12.874], [-15.943, 0.695, 12.879], [0.015, 2.821, 12.876], [-14.684, 0.038, 16.523], [-15.912, 2.164, 16.533], [-12.23, 0.038, 16.53], [-13.457, 2.164, 16.527], [-9.775, 0.038, 16.533], [-11.002, 2.164, 16.529], [-7.32, 0.038, 16.545], [-8.547, 2.163, 16.543], [-4.865, 0.036, 16.558], [-6.093, 2.163, 16.553], [-2.41, 0.036, 16.548], [-3.637, 2.163, 16.554], [-17.14, 0.038, 16.537], [-1.181, 2.163, 16.544], [-14.685, 1.456, 16.526], [-15.912, 3.581, 16.534], [-12.23, 1.455, 16.53], [-13.457, 3.582, 16.525], [-9.774, 1.455, 16.532], [-11.003, 3.582, 16.53], [-7.32, 1.455, 16.548], [-8.548, 3.581, 16.537], [-4.865, 1.454, 16.555], [-6.092, 3.58, 16.554], [-2.409, 1.454, 16.546], [-3.637, 3.58, 16.557], [-17.14, 1.456, 16.537], [-1.182, 3.581, 16.539], [-17.577, 3.376, 21.077], [-13.275, 2.542, 21.147], [-8.977, 3.413, 21.123], [-21.87, 2.515, 21.06], [-19.403, 5.513, 21.142], [-15.107, 4.67, 21.082], [-10.803, 5.553, 21.043], [-23.697, 4.627, 21.086], [-15.328, 2.708, 23.02], [-10.987, 3.268, 23.013], [-6.66, 2.626, 23.012], [-19.59, 3.255, 23.02], [-17.364, 5.336, 23.018], [-13.099, 4.796, 23.016], [-8.842, 5.424, 23.018], [-21.705, 4.785, 23.012], [-17.78, 5.081, 25.499], [-13.484, 5.081, 25.499], [-9.187, 5.081, 25.499], [-22.076, 5.081, 25.499], [-19.198, 2.955, 25.499], [-14.901, 2.955, 25.499], [-10.605, 2.955, 25.499], [-23.494, 2.955, 25.499], [-15.632, 5.081, 26.924], [-11.335, 5.081, 26.924], [-7.039, 5.081, 26.924], [-19.928, 5.081, 26.924], [-17.049, 2.955, 26.924], [-12.753, 2.955, 26.924], [-8.457, 2.955, 26.924], [-21.346, 2.955, 26.924], [-17.78, 2.955, 29.281], [-13.484, 2.955, 29.281], [-9.187, 2.955, 29.281], [-22.076, 2.955, 29.281], [-19.198, 5.081, 29.281], [-14.901, 5.081, 29.281], [-10.605, 5.081, 29.281], [-23.494, 5.081, 29.281], [-15.632, 2.955, 30.706], [-11.335, 2.955, 30.706], [-7.039, 2.955, 30.706], [-19.928, 2.955, 30.706], [-17.049, 5.081, 30.706], [-12.753, 5.081, 30.706], [-8.457, 5.081, 30.706], [-21.346, 5.081, 30.706]]}, "structure_relaxed_by_DFT": {"cell_angstrom": [[0.0, 4.252, 0.0], [-17.186, 0.0, 0.0], [0.0, 0.0, 36.206]], "elements": ["C", "C", "C", "C", "C", "C", "C", "C", "C", "C", "C", "C", "C", "C", "C", "C", "C", "C", "C", "C", "C", "C", "C", "C", "C", "C", "C", "C", "C", "C", "C", "C", "C", "C", "C", "C", "C", "C", "C", "C", "C", "C", "C", "C", "C", "C", "C", "C", "C", "C", "C", "C", "C", "C", "C", "C", "C", "C", "C", "C", "C", "C", "C", "C", "C", "C", "C", "C", "C", "C", "C", "C", "C", "C", "C", "C", "C", "C", "C", "C", "C", "C", "C", "C", "C", "C", "C", "C", "C", "C", "C", "C", "C", "C", "C", "C", "C", "C", "C", "C", "C", "C", "C", "C", "C", "C", "C", "C", "C", "C", "C", "C", "Ga", "Ga", "Ga", "Ga", "Ga", "Ga", "Ga", "Ga", "Ga", "Ga", "Ga", "Ga", "Ga", "Ga", "Ga", "Ga", "Ga", "Ga", "Ga", "Ga", "Ga", "Ga", "Ga", "Ga", "Ga", "Ga", "Ga", "Ga", "Ga", "Ga", "Ga", "Ga", "Ga", "Ga", "Ga", "Ga", "Ga", "Ga", "Ga", "Ga", "Ga", "Ga", "Ga", "Ga", "Ga", "Ga", "Ga", "Ga"], "positions_angstrom": [[-14.767, 4.235, 5.5], [-15.995, 2.109, 5.5], [-12.312, 4.235, 5.5], [-13.54, 2.109, 5.5], [-9.857, 4.235, 5.5], [-11.085, 2.109, 5.5], [-7.402, 4.235, 5.5], [-8.63, 2.109, 5.5], [-4.947, 4.235, 5.5], [-6.174, 2.109, 5.5], [-2.492, 4.235, 5.5], [-3.719, 2.109, 5.5], [-0.037, 4.235, 5.5], [-1.264, 2.109, 5.5], [-13.54, 0.692, 5.5], [-14.767, 2.818, 5.5], [-11.085, 0.692, 5.5], [-12.312, 2.818, 5.5], [-8.63, 0.692, 5.5], [-9.857, 2.818, 5.5], [-6.174, 0.692, 5.5], [-7.402, 2.818, 5.5], [-3.719, 0.692, 5.5], [-4.947, 2.818, 5.5], [-1.264, 0.692, 5.5], [-2.492, 2.818, 5.5], [-15.995, 0.692, 5.5], [-0.037, 2.818, 5.5], [-14.731, 0.0, 9.065], [-15.958, 2.126, 9.065], [-12.276, 0.0, 9.065], [-13.503, 2.126, 9.065], [-9.82, 0.0, 9.065], [-11.048, 2.126, 9.065], [-7.365, 0.0, 9.065], [-8.593, 2.126, 9.065], [-4.91, 0.0, 9.065], [-6.138, 2.126, 9.065], [-2.455, 0.0, 9.065], [-3.683, 2.126, 9.065], [0.0, 0.0, 9.065], [-1.228, 2.126, 9.065], [-14.731, 1.418, 9.065], [-15.958, 3.544, 9.065], [-12.276, 1.418, 9.065], [-13.503, 3.544, 9.065], [-9.82, 1.418, 9.065], [-11.048, 3.544, 9.065], [-7.365, 1.418, 9.065], [-8.593, 3.544, 9.065], [-4.91, 1.418, 9.065], [-6.138, 3.544, 9.065], [-2.455, 1.418, 9.065], [-3.683, 3.544, 9.065], [0.0, 1.418, 9.065], [-1.228, 3.544, 9.065], [-14.742, -0.045, 12.502], [-15.97, 2.081, 12.5], [-12.287, -0.045, 12.502], [-13.514, 2.081, 12.502], [-9.832, -0.045, 12.5], [-11.059, 2.081, 12.501], [-7.377, -0.045, 12.495], [-8.604, 2.081, 12.497], [-4.921, -0.045, 12.491], [-6.149, 2.081, 12.492], [-2.466, -0.045, 12.491], [-3.694, 2.081, 12.49], [-0.011, -0.045, 12.497], [-1.239, 2.081, 12.493], [-13.514, 0.664, 12.502], [-14.742, 2.79, 12.502], [-11.059, 0.664, 12.501], [-12.287, 2.79, 12.502], [-8.604, 0.664, 12.497], [-9.832, 2.79, 12.5], [-6.149, 0.664, 12.492], [-7.377, 2.79, 12.495], [-3.694, 0.664, 12.49], [-4.921, 2.79, 12.491], [-1.239, 0.664, 12.493], [-2.466, 2.79, 12.491], [-15.97, 0.664, 12.5], [-0.011, 2.79, 12.496], [-14.773, -0.009, 15.959], [-16.001, 2.117, 15.956], [-12.318, -0.01, 15.968], [-13.546, 2.117, 15.965], [-9.863, -0.009, 15.949], [-11.09, 2.117, 15.962], [-7.408, -0.009, 15.934], [-8.635, 2.117, 15.944], [-4.953, -0.01, 15.923], [-6.181, 2.117, 15.925], [-2.498, -0.01, 15.929], [-3.725, 2.117, 15.924], [-17.229, -0.009, 15.947], [-1.27, 2.117, 15.935], [-14.773, 1.408, 15.959], [-16.001, 3.534, 15.955], [-12.318, 1.408, 15.968], [-13.546, 3.534, 15.965], [-9.863, 1.408, 15.951], [-11.09, 3.534, 15.961], [-7.408, 1.408, 15.936], [-8.635, 3.534, 15.941], [-4.953, 1.408, 15.923], [-6.18, 3.534, 15.926], [-2.498, 1.408, 15.928], [-3.725, 3.534, 15.924], [-17.228, 1.408, 15.947], [-1.27, 3.534, 15.935], [-17.639, 3.84, 19.572], [-13.337, 2.174, 19.542], [-9.029, 3.833, 19.589], [-21.931, 2.067, 19.587], [-19.262, 5.97, 19.572], [-15.004, 4.302, 19.613], [-10.68, 5.954, 19.575], [-23.554, 4.206, 19.567], [-15.055, 2.248, 21.715], [-10.77, 3.664, 21.724], [-6.482, 2.29, 21.72], [-19.356, 3.649, 21.724], [-17.528, 5.775, 21.72], [-13.248, 4.377, 21.715], [-8.939, 5.788, 21.717], [-21.821, 4.394, 21.715], [-17.742, 5.084, 24.181], [-13.446, 5.084, 24.181], [-9.149, 5.084, 24.181], [-22.038, 5.084, 24.181], [-19.16, 2.958, 24.181], [-14.863, 2.958, 24.181], [-10.567, 2.958, 24.181], [-23.456, 2.958, 24.181], [-15.594, 5.084, 25.606], [-11.297, 5.084, 25.606], [-7.001, 5.084, 25.606], [-19.89, 5.084, 25.606], [-17.012, 2.958, 25.606], [-12.715, 2.958, 25.606], [-8.419, 2.958, 25.606], [-21.308, 2.958, 25.606], [-17.742, 2.958, 27.962], [-13.446, 2.958, 27.962], [-9.149, 2.958, 27.962], [-22.038, 2.958, 27.962], [-19.16, 5.084, 27.962], [-14.863, 5.084, 27.962], [-10.567, 5.084, 27.962], [-23.456, 5.084, 27.962], [-15.594, 2.958, 29.387], [-11.297, 2.958, 29.387], [-7.001, 2.958, 29.387], [-19.89, 2.958, 29.387], [-17.012, 5.084, 29.387], [-12.715, 5.084, 29.387], [-8.419, 5.084, 29.387], [-21.308, 5.084, 29.387]]}, "notes_on_the_results": {"warnings": ["The first layer's atoms have moved sideways against one another by 0.9 Å in rms, so that layer has turned or rearranged under the rest of the film, and the results are for that structure. In PET-MAD this placing takes 0.03 J/m² to part, against a median of 0.02 for all 16.", "The film lies on a thinner slab than the surface energy is for, and wasn't tried on a thicker one.", "PET-MAD has no long-range dispersion, and widens the gaps between this crystal's layers. The lowest is held 6% too wide. DFT may have stopped before the upper ones closed, so a rise of the whole top layer isn't the film's doing, and the work to part may be a little low.", "The film lies far from the ceramic, and its relaxation tested each atom's force but not the net pull on the film. So it may lie a little high, which would make the work to part a little low.", "Ga(010) is a costly face of α-Ga (1.32 J/m², against 0.75 for (100) by the same method), so it overstates how strongly gallium can hold."]}, "run_times": ["search of a film's placings with PET-MAD (160 atoms): 219 s on 16 vCPUs (AMD EPYC).", "r²SCAN+rVV10 relaxation of a slab, 5 runs (48 to 160 atoms): 64 to 1,943 s each on 16 vCPUs (Intel Xeon)."]}